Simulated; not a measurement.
{"formula": "KF·2H2O", "space_group": "Pmc2_1", "property": "piezoelectric response", "method": {"name": "r²SCAN+rVV10, from the Berry phases and stresses of strained cells, the Born charges and the vibrations at Γ, at 0 K, with the response to a field in r²SCAN", "program": "dft", "known_error": "In our tests of r²SCAN on three crystals like wurtzite, d₃₃ was 2 to 20% from the measured one, and a soft crystal's coefficients, or those whose electrons' and atoms' parts largely cancel, can be much further off."}, "notes": ["The H nuclei's zero-point motion is left out, and can change the response greatly where a hydrogen bond is short or a group of atoms turns easily.", "The coefficients are the independent ones of one domain, in Voigt's notation, with x along a and y in the plane of a and b. e is for a held strain, and d for a free crystal. Both change sign in the inverted crystal.", "The remaining notes are on the crystal's structure and ground state.", "The gap in r²SCAN+rVV10 is typically 20 to 30% too narrow, by our tests."], "values": {"largest_longitudinal_e_C_per_m2": 0.14, "largest_longitudinal_d_pC_per_N": 9.7, "largest_shear_d_pC_per_N": 16.0, "size_of_hydrostatic_d_pC_per_N": 1.1, "largest_longitudinal_g_mV_m_per_N": 228, "largest_thickness_coupling_k2_percent": 1.4, "largest_shear_thickness_coupling_k2_percent": 3.9, "largest_clamped_film_e31f_C_per_m2": 0.16, "largest_harvesting_figure_GPa": 0.67, "e_C_per_m2": {"e15": -0.06, "e24": -0.08, "e31": 0.0, "e32": -0.07, "e33": 0.14}, "d_pC_per_N": {"d15": -12.7, "d24": -6.5, "d31": 0.8, "d32": -9.4, "d33": 9.7}, "elastic_constants_GPa": {"C11": 39.0, "C12": 22.1, "C13": 18.5, "C22": 33.6, "C23": 23.6, "C33": 36.1, "C44": 12.9, "C55": 4.7, "C66": 9.5}}, "structure": {"cell": {"a": 4.054, "b": 5.099, "c": 8.654}, "sites": [["K", "2a", 0, 0.1093, 0], ["O", "2a", 0, 0.3009, 0.2903], ["O", "2b", 0.5, 0.2068, 0.6048], ["H", "2b", 0.5, 0.2739, 0.7106], ["H", "2b", 0.5, 0.3621, 0.5386], ["H", "4c", 0.1906, 0.4054, 0.3228], ["F", "2b", 0.5, 0.4028, 0.893]], "relaxed_in": "r²SCAN+rVV10", "starting_structure": "a calculated one from the Materials Project"}, "ground_state": {"method": "r²SCAN+rVV10", "program": "dft", "energy_above_hull_meV_per_atom": 0, "magnetic_order": "none"}, "notes_on_the_results": {"notes": ["The longitudinal e is largest in size along c, at +0.14 C/m². Of that, −0.07 comes from the electrons with the atoms held, and +0.21 from the atoms' shifts, which follow the vibration at 106 cm⁻¹ (39% O, 30% F and 28% K, by kinetic energy).", "A plate's most nearly longitudinal thickness vibration has a coupling k² of up to 1.4%, with the plate's normal along c. Along it, the static permittivity with the cell held is 4.6, and the stiffness against stretching is 36 GPa. A shear thickness vibration's k² is up to 3.9%, with the normal along (x, y, z) = (0.00, 0.57, 0.82). Its motion is along (x, y, z) = (0.00, 0.79, −0.61), with an e of 0.10 C/m² in size and a stiffness at zero field of 6.5 GPa. The static permittivity along that normal is 4.3.", "In a film that its substrate holds in the plane, the transverse coefficient e₃₁,f, which is the charge on its faces for a stretch in the plane, is up to 0.16 C/m² in size, with the film's normal along c. With that normal, e₃₁,f is −0.16 C/m² for a stretch along (x, y, z) = (0.00, 1.00, 0.00), against −0.07 for one across that. Of the −0.16, +0.04 comes from the electrons with the atoms held, and −0.20 from the atoms' shifts, to which the vibration at 106 cm⁻¹ (39% O, 30% F and 28% K, by kinetic energy) gives −0.15. The harvesting figure e₃₁,f²/ε is up to 0.67 GPa, with the normal along (x, y, z) = (0.00, 0.84, 0.54), where e₃₁,f is 0.15 C/m² in size and the film's relative permittivity is 3.9.", "In size, the largest longitudinal d is 9.7 pC/N, along c. The largest voltage coefficient g of a plate with electrodes on its faces, which is d over the free crystal's permittivity, both along its normal, is 228 mV m/N, along c. The largest shear coefficient of any cut is 16.0 pC/N in size, with the field along (x, y, z) = (0.00, 0.54, 0.84), and the shear in a plane that contains the field. The hydrostatic coefficient, which is the polarisation that an equal pressure on all sides gives, is 1.1 pC/N in size. For a field along the polar axis, in whichever sense gives the larger result, the least of the three principal strain coefficients is −9.4 pC/N."]}, "run_times": {"this_property": ["r²SCAN+rVV10 finite-difference Γ-point phonons with their ground state (16 atoms, 48 k-points): 47 s on 16 vCPUs (AMD EPYC).", "r²SCAN DFPT permittivity and Born charges with their ground state (16 atoms, 48 k-points, further k-points of its own for the field's response): 10 s on 16 vCPUs (AMD EPYC).", "r²SCAN+rVV10 single point with Berry-phase polarisation, 7 runs (16 atoms, 90 k-points): 11 to 14 s each on 4 vCPUs (AMD EPYC), summing to 90 s.", "Together these used 21 vCPU-minutes."]}}